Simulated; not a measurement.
{"formula": "Mg6AuGa2", "space_group": "P-62m", "property": "optical response and colour of a metal", "method": {"name": "r²SCAN", "program": "dft", "known_error": "In our tests on 21 metals, its reflectance near 633 nm missed the measured one by 4 percentage points in the median, but by 19 to 28 in copper, TiN and AuAl₂, and in an earlier test by 38 in VN."}, "notes": ["The spectrum is that of independent particles, without local fields or spin–orbit coupling. The free electrons' damping isn't calculated, but taken as 0.1 eV. The transitions between bands are smeared by 0.1 eV, and their lifetimes, which would smooth peaks and dips, are left out.", "A reflectance is a flat surface's at normal incidence, and the colour is that of its mirror reflection in daylight. They and ε are means over polarisations. The film is free-standing and has that mean ε, and the sunlight is AM1.5G. The sphere is far smaller than the wavelength, and a value for a range is a mean over photon energy.", "The lowest plasmon is taken as the first energy at which ε₁ rises through zero with an ε₂ under 2, or under 5 if that zero is sharp. The strongest peak of energy loss can lie far higher. Over 8 eV ε₁ often grazes zero, so the plasmon can be many eV wide, and another zero could have counted. Its energy hasn't been tested against measurement."], "values": {"unscreened_plasma_energy_of_free_electrons_eV": 5.19, "least_unscreened_plasma_energy_over_polarisations_eV": 4.68, "polarisation_of_plasmon_and_onset": "along c", "lowest_plasmon_eV": 11.25, "interband_onset_eV": null, "reflectance_percent": {"450 nm": 75, "550 nm": 77, "633 nm": 79, "650 nm": 80}, "permittivity_at_633_nm": {"ε1": -25, "ε2": 26}, "interband_ε2": {"0.5 eV": 114, "0.75 eV": 67, "1 eV": 44, "1.25 eV": 39, "1.5 eV": 45, "2 eV": 25, "3 eV": 10, "5 eV": 2.1}, "plasmonic_quality_−ε1/ε2_at_633_nm": 0.97, "colour_CIELAB": {"L*": 90, "a*": 1, "b*": 2, "C*": 2}, "sunlight_absorbed_by_an_opaque_piece_percent": 24, "daylight_through_a_10_nm_film_percent": 16, "width_of_hyperbolic_range_eV": 0.0, "absorption_of_a_small_sphere_in_water_um2_per_um3": {"400 to 700 nm": 9.1, "700 to 1350 nm": 2.7}, "mean_interband_ε2_from_800_to_2500_nm": 55}, "structure": {"cell": {"a": 7.761, "c": 3.374}, "sites": [["Mg", "3f", 0.3802, 0, 0], ["Mg", "3g", 0.7255, 0, 0.5], ["Au", "1a", 0, 0, 0], ["Ga", "2d", "1/3", "2/3", 0.5]], "relaxed_in": "r²SCAN", "starting_structure": "a calculated one from the Alexandria database"}, "ground_state": {"method": "r²SCAN", "program": "dft", "energy_above_hull_meV_per_atom": 5, "magnetic_order": "none"}, "notes_on_the_results": {"notes": ["The free electrons' plasma energy is 5.19 eV (4.7 across c and 6.1 along c). The plasmon is given for light polarised along c, where the crystal conducts best. With the transitions between bands, the lowest plasmon lies at 11.25 eV, where that polarisation's ε₁ rises through zero and ε₂, with the free electrons' part, is 0.47.", "For light polarised along c, the ε₂ of the transitions between bands is already over 1 at 0.3 eV, the lowest energy that is looked at, so no onset is given. A clear window, in which it stays under 1 just above the plasmon, is looked for only where the plasmon lies under 5 eV.", "At 633 nm, depending on the polarisation, it reflects 76% across c and 85% along c, a contrast of 10 points by the unrounded values.", "The absorption of a small sphere of it in water has no strong, clear peak between 0.5 and 5 eV, but rises to 172 μm² per μm³ by 5 eV. The sphere's plasmon needs ε₁ near −3.5 and a small ε₂.", "From 1.22 eV to 1.60 eV, ε₁ is negative for one polarisation and positive for another. But to count as hyperbolic it has to be larger in size than ε₂ in both, and no such range is 0.05 eV wide. Within that stretch it comes nearest at 1.40 eV, where ε is 11 + 41i across c and −49 + 51i along c."]}, "run_times": {"this_property": ["r²SCAN single point with independent-particle optics (9 atoms, 468 k-points, 107 bands, k·p interpolation between the k-points): 99 s on 4 vCPUs (AMD EPYC)."]}}